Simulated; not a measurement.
{"formula": "Ba2AuP3", "space_group": "Fmmm", "property": "electric field gradients and quadrupole couplings", "method": {"name": "r²SCAN+rVV10", "program": "dft", "known_error": "These runs use the DFT code's usual PAW data, as the ground state did."}, "notes": ["The gradients are for atoms at rest. Vzz is the tensor's principal value of largest size. A coupling is the size of eQVzz/h, for the isotope's tabulated quadrupole moment Q (Stone, IAEA, INDC(NDS)-0833, 2021). A site's number counts its element's sites in the structure's order.", "Spin–orbit coupling is left out, which can move the gradients at and beside Au. In our tests it moved some heavy elements' by next to nothing, and Bi's in Bi₂Se₃ by over half.", "The gradients are those of the magnetic state, whose order, uneven filling of the orbitals or slight distortion can give a site a gradient or an asymmetry that the structure's symmetry forbids. Where it makes a site's atoms differ, the largest is given. An NQR line leaves out the hyperfine field of that order, which would split it."], "caution": "Some of these results are doubtful; see the notes after them.", "structure": {"cell": {"a": 8.813, "b": 9.539, "c": 15.068}, "sites": [["Ba", "8f", 0.25, 0.25, 0.25], ["Ba", "8g", 0.2135, 0, 0], ["Au", "8i", 0, 0, 0.337], ["P", "8i", 0, 0, 0.1809], ["P", "16m", 0, 0.207, 0.4293]], "relaxed_in": "r²SCAN+rVV10", "starting_structure": "a calculated one from the Alexandria database"}, "values": {"sites": {"Ba1": {"Vzz_1e21_V_per_m2": -4.26, "asymmetry": 0.88, "isotope": "137Ba", "quadrupole_coupling_size_MHz": 24.3, "highest_NQR_line_MHz": 13.7}, "Ba2": {"Vzz_1e21_V_per_m2": -7.45, "asymmetry": 0.28, "isotope": "137Ba", "quadrupole_coupling_size_MHz": 42.5, "highest_NQR_line_MHz": 21.5}, "Au": {"Vzz_1e21_V_per_m2": -40.3, "asymmetry": 0.8, "Vzz_axis": "along c (towards a neighbouring P)", "isotope": "197Au", "quadrupole_coupling_size_MHz": 532, "highest_NQR_line_MHz": 293}, "P1": {"Vzz_1e21_V_per_m2": 7.74, "asymmetry": 0.92}, "P2": {"Vzz_1e21_V_per_m2": -4.88, "asymmetry": 0.9}}}, "ground_state": {"method": "r²SCAN+rVV10", "program": "dft", "energy_above_hull_meV_per_atom": 121, "magnetic_order": "antiferromagnetic", "kind_of_order_is_decided_in_this_method": false}, "notes_on_the_results": {"notes": ["By Löwdin's projections in the DFT code, Au's d orbitals hold 9.54 electrons, and dxy + dx²−y² − (dxz + dyz)/2 − dz² is +0.08, with z along the axis of Vzz. These counts move charge from anions to cations, so they compare only between sites with like neighbours, and to about 0.03 electron. A positive imbalance makes Vzz more positive, but uneven p orbitals, which aren't counted, often outweigh it.", "The gradient at Au is less sure than the known error says. Those of linear gold(I) were 11 to 38% too small, and those of square-planar gold(III) up to 1.9 mm/s off, most of all where the measured one is near zero.", "At Ba1, Ba2, P1 and P2, a coarser mesh of k-points may change the gradient by up to a quarter, or by 0.04 × 10²¹ V/m² where it is small.", "Where the asymmetry is near 1, Vzz's sign and axis say little.", "The remaining notes are on the crystal's structure and ground state.", "Another structure of this formula, one built by analogy with a form of Ba₂PdP₃, in space group P2_1/c, lies 121 meV per atom below the crystal.", "The magnetic order is undecided, since the lowest states are too close to rank with confidence. Only some starts reach its moments, and DFT often gives such a metal moments that the real one lacks, so this one's may not be real."]}, "run_times": {"this_property": ["r²SCAN+rVV10 single point with electric field gradients (24 atoms, 300 k-points, spin-polarised): 5.6 min on 16 vCPUs (Intel Xeon).", "r²SCAN+rVV10 single point with electric field gradients on a coarser k-mesh as a check (24 atoms, 160 k-points, spin-polarised): 52 s on 16 vCPUs (Intel Xeon).", "r²SCAN+rVV10 single point (24 atoms, 144 k-points, spin-polarised): 3.2 min on 16 vCPUs (Intel Xeon).", "Together these used 2.6 vCPU-hours."]}}